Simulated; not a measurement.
{"series": "Loss of SH from Zn(SH)Z as a radical, in the gas", "what_changes": "the ligand Z, which stays", "about": "These values are gathered from the members' own records, and the series may have further members that aren't given here. A pair of members is compared in the methods that have both. The methods disagree on it if two put it in opposite orders, each by more than any stated margin, and it's otherwise too close to tell if one is within that margin. Signs are counted likewise. A percentage is null where the mean size is within the margin. Agreement between methods doesn't show that they're right.", "quantities": [{"quantity": "the reaction's enthalpy at 298 K, in kJ/mol", "methods_and_checks": ["Single points, in Gaussian bases, on PBE0-D3(BJ) structures, with shared vibrational and spin–orbit terms. CCSD(T) is in a triple-zeta basis, with MP2's correction to quadruple zeta. A member may never have been made. The check that follows covers only the members that are marked as within it. On 36 measured main-group bond enthalpies (nearly all to H, halogens or alkyls, and none of them to Ga or In), ωB97M-V is off by a mean of 10 kJ/mol (3.1%), and passes the marks that were set beforehand."], "members": [{"member": "ZnH(SH) (Z = H)", "ωB97M-V": 362.8, "PBE0-D3(BJ)": 354.7, "r²SCAN-D4": 355.1, "ωB97M(2)": 364.3, "CCSD(T)": 367.3}, {"member": "ZnMe(SH) (Z = Me)", "ωB97M-V": 363.3, "PBE0-D3(BJ)": 355.8, "r²SCAN-D4": 356.0, "ωB97M(2)": 365.7, "CCSD(T)": 368.5}, {"member": "ZnCl(SH) (Z = Cl)", "ωB97M-V": 349.7, "PBE0-D3(BJ)": 342.0, "r²SCAN-D4": 342.4, "ωB97M(2)": 350.3, "CCSD(T)": 354.3}, {"member": "Zn(SH)2 (Z = SH, sulfanyl)", "ωB97M-V": 351.3, "PBE0-D3(BJ)": 343.6, "r²SCAN-D4": 344.5, "ωB97M(2)": 353.1, "CCSD(T)": 356.4}], "agreement": {"margin": 4.0, "all methods": {"on_each_member's_sign": {"agree": 4, "disagree": 0}, "on_each_pair's_order": {"agree": 4, "disagree": 0, "too_close_to_tell": 2}}, "PBE0-D3(BJ) against ωB97M-V": {"on_each_member's_sign": {"agree": 4, "disagree": 0}, "on_each_pair's_order": {"agree": 4, "disagree": 0, "too_close_to_tell": 2}, "mean_difference": -7.75, "mean_absolute_difference_as_percent_of_the_mean_size": 2.2, "mean_absolute_difference_in_changes_between_members_as_percent_of_their_mean_size": 3.4}, "r²SCAN-D4 against ωB97M-V": {"on_each_member's_sign": {"agree": 4, "disagree": 0}, "on_each_pair's_order": {"agree": 4, "disagree": 0, "too_close_to_tell": 2}, "mean_difference": -7.28, "mean_absolute_difference_as_percent_of_the_mean_size": 2.0, "mean_absolute_difference_in_changes_between_members_as_percent_of_their_mean_size": 5.2}, "ωB97M(2) against ωB97M-V": {"on_each_member's_sign": {"agree": 4, "disagree": 0}, "on_each_pair's_order": {"agree": 4, "disagree": 0, "too_close_to_tell": 2}, "mean_difference": 1.58, "mean_absolute_difference_as_percent_of_the_mean_size": 0.4, "mean_absolute_difference_in_changes_between_members_as_percent_of_their_mean_size": 10.9}, "CCSD(T) against ωB97M-V": {"on_each_member's_sign": {"agree": 4, "disagree": 0}, "on_each_pair's_order": {"agree": 4, "disagree": 0, "too_close_to_tell": 2}, "mean_difference": 4.85, "mean_absolute_difference_as_percent_of_the_mean_size": 1.4, "mean_absolute_difference_in_changes_between_members_as_percent_of_their_mean_size": 5.0}}}, {"quantity": "the length of the bond that breaks, in Å", "methods_and_checks": ["Relaxed in PBE0-D3(BJ), in the DFT code. On 33 measured gas-phase bond lengths, PBE0-D3(BJ) is off by a mean of 0.009 Å (0.5%), and passes the marks that were set beforehand."], "members": [{"member": "ZnH(SH) (Z = H)", "PBE0-D3(BJ)": 2.155}, {"member": "ZnMe(SH) (Z = Me)", "PBE0-D3(BJ)": 2.159}, {"member": "ZnCl(SH) (Z = Cl)", "PBE0-D3(BJ)": 2.135}, {"member": "Zn(SH)2 (Z = SH, sulfanyl)", "PBE0-D3(BJ)": 2.144}]}]}